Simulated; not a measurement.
{"formula": "SrBiGaO5", "space_group": "C2/c", "property": "large polarons", "method": {"name": "r²SCAN, by Fröhlich's model and Feynman's solution of it, from the band masses, the Born charges and the vibrations at Γ", "program": "dft", "known_error": "In our tests on six simple semiconductors and halides, the electrons' coupling lay within 20% of the value that follows from measurements in five (listed by Devreese, arXiv:cond-mat/0004497) and was half of it in CuCl (whose measured phonon we took from memory), and holes, edges of d or f bands and compounds of Pb, Bi or Po weren't tested."}, "notes": ["Spin–orbit coupling is left out. Where an edge is made of the levels of Bi, other than s levels, it can change that carrier's mass severalfold, and the other values change with the mass.", "Masses are in electron masses, at the polar phonons' energy from each band edge, and α is the Fröhlich coupling. The model leaves out short-range forces, which can trap a carrier whatever its α.", "Here k is in the reciprocal vectors of the cell that is given.", "The remaining notes are on the crystal's structure and ground state.", "The gap in r²SCAN is typically 20 to 30% too narrow, by our tests."], "structure": {"cell": {"a": 7.015, "b": 9.51, "c": 7.6, "beta": 114.2}, "sites": [["Sr", "4e", 0, 0.3388, 0.25], ["Bi", "4a", 0, 0, 0], ["Ga", "4e", 0, 0.6887, 0.25], ["O", "4e", 0, 0.083, 0.25], ["O", "8f", 0.1067, 0.2041, 0.6089], ["O", "8f", 0.1869, 0.4383, 0.9207]], "relaxed_in": "r²SCAN", "starting_structure": "a calculated one from the Alexandria database"}, "values": {"electron_frohlich_coupling": 2.04, "electron_polaron_binding_meV": 85, "electron_polaron_mass_m_e": 0.57, "hole_frohlich_coupling": null, "hole_polaron_binding_meV": null, "hole_polaron_mass_m_e": null, "mean_longitudinal_polar_phonon_meV": 41}, "ground_state": {"method": "r²SCAN", "program": "dft", "energy_above_hull_meV_per_atom": 10, "magnetic_order": "none"}, "notes_on_the_results": {"notes": ["ε∞ is 4.30 and ε₀ is 15.8, and 1/ε∞ − 1/ε₀, as a mean over directions, is 0.164. The longitudinal polar modes that screen most lie between 7 and 88 meV. One mean stands for them only roughly.", "Electrons, at Γ: the conductivity mass is 0.39, and α uses ⟨√m⟩² = 0.38. Summed over the polar modes, α is 2.04, and with a mean phonon of 41 meV the length √(ħ/2mω) is 15.7 Å. The polaron is bound by 85.4 meV, and its mass is 0.57.", "Holes, at Γ: the conductivity mass is 3.3, and α uses ⟨√m⟩² = 3.7. Summed over the polar modes, α is 6.72, and with a mean phonon of 39 meV the length √(ħ/2mω) is 5.1 Å. The polaron is bound by 302 meV, and its mass is 66. With the band's anisotropy, the coupling adds to the polaron's mass, to first order, as α = 8.59 would in a round band. By direction and band, the masses run from about 1.6 to 31 or more, so one mass stands for them only roughly. The polaron's binding and mass are unsure, since so strongly coupled a carrier may well trap itself and hop, which a large polaron's model doesn't describe. The conductivity mass and the polaron's mass are unsure, since they depend on how the band is interpolated and averaged between the calculated directions. None of these numbers for the holes counts as a value, since in some directions their band turns back short of the energy at which its mass is fitted, so that the fitted masses jump from one direction to the next, and since in r²SCAN another valley at a point near k = (0.43, 0, −0.05), or a flat stretch of the band, lies within 0.05 eV of their edge, and the model leaves that out.", "Each band within 0.12 eV of an edge is calculated out to 0.4 Å⁻¹ from it, and interpolated smoothly between the calculated directions. The conductivity mass is from the carriers' mean squared speed in those bands, by Boltzmann's weights. Their kT is set to two fifths of the phonons' energy, so that a parabolic band's current would be carried at that energy.", "For the coupling and the range of masses, a band is taken as a parabola in each direction, which understates α and the polaron's mass where it flattens further out. Where it doesn't reach the phonons' energy, the parabola is fitted where it comes nearest to that, and is rough. In the coupling, a split-off band counts by its Boltzmann factor at 300 K, or is left out if it's over 0.04 eV away and flat in some direction. A polaron's mass is the conductivity mass times the factor that Feynman's whole solution gives for the ellipsoid that best fits its band."]}, "run_times": {"this_property": ["r²SCAN DFPT Γ-point phonons, permittivity and Born charges with their ground state (16 atoms, 84 k-points, further k-points of its own for the field's response): 2.4 min on 16 vCPUs (AMD EPYC).", "r²SCAN single point with band energies (16 atoms, 45 k-points, bands at 105 k-points): 13 s on 16 vCPUs (AMD EPYC).", "r²SCAN single point with band energies, 2 runs (16 atoms, 45 k-points): 14 s (bands at 25 k-points) and 16 s (bands at 30 k-points) on 4 vCPUs (AMD EPYC).", "Together these used 43 vCPU-minutes."]}}